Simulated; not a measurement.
{"formula": "In4AsP3", "space_group": "P-43m", "property": "effective masses", "method": {"name": "r²SCAN+rVV10 without spin–orbit coupling or phonons, as the bare bands' conductivity masses, averaged over each edge's carriers at 300 K", "program": "The DFT code and BoltzTraP2 26.3.1", "known_error": "In our tests against HSE06 with spin–orbit coupling, r²SCAN's mean masses were 8% off for the electrons of 12 semiconductors and 13% off for the holes of nine, which were mostly too light."}, "notes": ["The distance to the next band is the least at one k-point, among the states within 0.1 eV of the edge.", "Spin–orbit coupling on its heavy atoms can change the masses markedly.", "Spin–orbit coupling splits a degenerate valence top, and in our tests on nine cubic crystals made the holes' density-of-states mass 1.8 times lighter."], "caution": "The crystal's structure or ground state is in some doubt; see the notes after the results.", "structure": {"cell": {"a": 5.934}, "sites": [["In", "4e", 0.2539, 0.2539, 0.2539], ["As", "1a", 0, 0, 0], ["P", "3c", 0, 0.5, 0.5]], "relaxed_in": "r²SCAN+rVV10", "starting_structure": "an ordered model of a disordered alloy, made by putting other elements into a structure from the Materials Project or the Crystallography Open Database and relaxing it with the learned potential PET-OMat"}, "values": {"electron_mass_mₑ": 0.068, "electron_density_of_states_mass_mₑ": 0.062, "effective_density_of_conduction_states_at_300_K_per_cm3": 3.9e+17, "conduction_bottom_at": "Γ", "distance_to_the_next_conduction_band_eV": 0.81, "hole_mass_mₑ": 0.46, "hole_density_of_states_mass_mₑ": 1.4, "effective_density_of_valence_states_at_300_K_per_cm3": 4.3e+19, "valence_top_at": "Γ", "distance_to_the_next_valence_band_eV": 0.0}, "ground_state": {"method": "r²SCAN+rVV10", "program": "dft", "energy_above_hull_meV_per_atom": 4, "magnetic_order": "none"}, "notes_on_the_results": {"notes": ["Three bands meet at the valence top.", "The remaining notes are on the crystal's structure and ground state.", "At its size, the gap in r²SCAN+rVV10 is typically 20 to 40% too narrow, by our tests, and can be under half the real one."]}, "run_times": {"this_property": ["r²SCAN+rVV10 single point with band energies, 2 runs (8 atoms, 108 k-points): 9 s (bands at 19 k-points) and 16 s (bands at 81 k-points) on 4 vCPUs (AMD EPYC).", "r²SCAN+rVV10 single point with band energies, 4 runs (8 atoms, 108 k-points): from 8 s (bands at 127 k-points) to 12 s (bands at 320 k-points) on 16 vCPUs (AMD EPYC), summing to 39 s.", "BoltzTraP2, band interpolation and Boltzmann transport (8 atoms, 4 bands, 441 irreducible k-points): 8 s on 4 vCPUs (Intel Xeon).", "Together these used 13 vCPU-minutes."]}}